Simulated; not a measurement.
{"formula": "TeSe2O6", "space_group": "P2_1/c", "property": "band gap under pressure", "method": {"name": "r²SCAN, from cells of slightly less and more volume with the shape and atoms relaxed, at 0 K", "program": "dft", "known_error": "In our tests of r²SCAN on nine mostly stiff crystals without moments, the gap's dE/d ln V was on average 1.0 eV from the measured one and its dE/dP 7 meV per GPa, though a soft crystal's error per GPa can be many times that."}, "notes": ["The slopes leave out spin–orbit coupling, which can change them.", "The remaining notes are on the crystal's structure and ground state.", "The gap in r²SCAN is typically 20 to 30% too narrow, by our tests.", "With spin–orbit coupling a gap in r²SCAN is usually too narrow, so it needn't be nearer the real one than the gap without."], "caution": "Some of these results are doubtful; see the notes after them.", "values": {"gap_slope_with_pressure_meV_per_GPa": -85.4, "gap_slope_with_log_volume_eV": 2.3, "least_direct_gap_slope_with_log_volume_eV": 0.47, "hydrostatic_bulk_modulus_GPa": 27.0}, "structure": {"cell": {"a": 4.93, "b": 8.901, "c": 7.157, "beta": 109.36}, "sites": [["Te", "2a", 0, 0, 0], ["Se", "4e", 0.3584, 0.1459, 0.6765], ["O", "4e", 0.0958, 0.0486, 0.7306], ["O", "4e", 0.2504, 0.1723, 0.1893], ["O", "4e", 0.37, 0.6478, 0.5986]], "relaxed_in": "r²SCAN", "starting_structure": "a calculated one from the Open Quantum Materials Database"}, "ground_state": {"method": "r²SCAN", "program": "dft", "energy_above_hull_meV_per_atom": 72, "band_gap_eV": 2.19, "band_gap_with_spin_orbit_eV": 2.06, "magnetic_order": "none"}, "notes_on_the_results": {"notes": ["With 2% less and more volume (steps of 0.02 in ln V), and the shape and atoms relaxed, the pressure changes by +0.56 and −0.52 GPa, which is a bulk modulus of 27.0 GPa. Each 1% of volume changes a by 0.37%, b by 0.31% and c by 0.63%, and the angles too.", "The r²SCAN gap changes by −47 meV when squeezed and by +45 meV when stretched, so dE/d ln V is 2.30 eV and dE/dP is −85.4 meV per GPa.", "The least direct gap changes by −8 meV when squeezed and by +11 meV when stretched, so its dE/d ln V is 0.47 eV and its dE/dP is −17.4 meV per GPa.", "Its elastic constants didn't settle whether the structure is mechanically stable, and these results are for it with its symmetry kept.", "A slope of under 1 eV in the volume is within the method's error, so even its sign is unsure."]}, "run_times": {"this_property": ["r²SCAN relaxation in a fixed cell, 9 runs (18 atoms, 150 k-points): from 14 s (2 steps) to 29 s (6 steps) on 16 vCPUs (AMD EPYC), summing to 3.0 min.", "r²SCAN single point with band energies, 3 runs (18 atoms, 40 k-points): from 6 s (bands at 57 k-points) to 9 s (bands at 64 k-points) on 16 vCPUs (AMD EPYC), summing to 23 s.", "Together these used 55 vCPU-minutes."]}}